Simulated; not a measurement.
{"series": "Core levels after a step on bare W(110): first a precursor of Mo dissociates at its bond to Cl; and in this step the fragment gives Cl to the face", "what_changes": "the rest of the precursor", "about": "These values are gathered from the members' own records, and the series may have further members that aren't given here. A pair of members is compared in the methods that have both. The methods disagree on it if two put it in opposite orders, each by more than any stated margin, and it's otherwise too close to tell if one is within that margin. Signs are counted likewise. A percentage is null where the mean size is within the margin. Agreement between methods doesn't show that they're right.", "quantities": [{"quantity": "Mo 3d5/2 binding energy from the Fermi level, in eV", "methods_and_checks": ["Plane-wave PAW DFT in VASP 6.6.1, as the difference of total energies with and without a core hole, corrected on a surface for the hole's periodic images. Each functional takes the same structure, which r²SCAN+rVV10 in our DFT code relaxed, mostly from a learned potential's proposal. Each element's binding energies are tied to one measured line, so the functionals' agreement on their size shows little, and it's their changes between members that test them. The runs have a frozen core, and on our test molecules r²SCAN's 2p shifts of Al, Si, P and S were on average 6 to 7% larger than all-electron PySCF's, by up to 0.6 eV, and some metals' were off by as large a share or more. A small shift whose initial- and final-state parts nearly cancel can be off by a larger one. A member with unlike atoms of an element gives the sort that its note names. Unless the quantity names an element, that atom can be of another element from one member to the next, as the one that binds comes first. Outside metals each face has its own zero, its vacuum level, so a change of binding energy between faces includes that of their potentials, and spectra wouldn't show it as it stands. Members can differ in their site and coverage, and their own records have the known errors."], "members": [{"member": "MoCl₅", "note": "3d5/2 of Mo in Cl3Mo, bonded to 3 Cl, and to 4 W of the surface; its sort is unchecked against measurements", "r²SCAN": 227.62, "RPBE": 227.57, "PBEsol": 227.58}, {"member": "MoO₂Cl₂", "note": "3d5/2 of Mo in MoO2, bonded to 2 O, and to 3 W of the surface; its sort is unchecked against measurements", "r²SCAN": 227.3, "RPBE": 227.31, "PBEsol": 227.34}], "agreement": {"margin": 0.1, "all methods": {"on_each_member's_sign": {"agree": 2, "disagree": 0}, "on_each_pair's_order": {"agree": 1, "disagree": 0}}, "RPBE against r²SCAN": {"on_each_member's_sign": {"agree": 2, "disagree": 0}, "on_each_pair's_order": {"agree": 1, "disagree": 0}, "mean_difference": -0.02, "mean_absolute_difference_as_percent_of_the_mean_size": 0.0, "mean_absolute_difference_in_changes_between_members_as_percent_of_their_mean_size": 18.8}, "PBEsol against r²SCAN": {"on_each_member's_sign": {"agree": 2, "disagree": 0}, "on_each_pair's_order": {"agree": 1, "disagree": 0}, "mean_difference": 0.0, "mean_absolute_difference_as_percent_of_the_mean_size": 0.0, "mean_absolute_difference_in_changes_between_members_as_percent_of_their_mean_size": 25.0}}}, {"quantity": "Cl 2p3/2 binding energy from the Fermi level, in eV", "methods_and_checks": ["Plane-wave PAW DFT in VASP 6.6.1, as the difference of total energies with and without a core hole, corrected on a surface for the hole's periodic images. Each functional takes the same structure, which r²SCAN+rVV10 in our DFT code relaxed, mostly from a learned potential's proposal. Each element's binding energies are tied to one measured line, so the functionals' agreement on their size shows little, and it's their changes between members that test them. The runs have a frozen core, and on our test molecules r²SCAN's 2p shifts of Al, Si, P and S were on average 6 to 7% larger than all-electron PySCF's, by up to 0.6 eV, and some metals' were off by as large a share or more. A small shift whose initial- and final-state parts nearly cancel can be off by a larger one. A member with unlike atoms of an element gives the sort that its note names. Unless the quantity names an element, that atom can be of another element from one member to the next, as the one that binds comes first. Outside metals each face has its own zero, its vacuum level, so a change of binding energy between faces includes that of their potentials, and spectra wouldn't show it as it stands. Members can differ in their site and coverage, and their own records have the known errors."], "members": [{"member": "MoCl₅", "note": "2p3/2 of Cl, bonded to 3 W of the surface; its sort is unchecked against measurements", "r²SCAN": 199.47, "RPBE": 199.52, "PBEsol": 199.55}, {"member": "MoO₂Cl₂", "note": "2p3/2 of Cl, bonded to 3 W of the surface; its sort is unchecked against measurements", "r²SCAN": 199.63, "RPBE": 199.66, "PBEsol": 199.69}], "agreement": {"margin": 0.1, "all methods": {"on_each_member's_sign": {"agree": 2, "disagree": 0}, "on_each_pair's_order": {"agree": 1, "disagree": 0}}, "RPBE against r²SCAN": {"on_each_member's_sign": {"agree": 2, "disagree": 0}, "on_each_pair's_order": {"agree": 1, "disagree": 0}, "mean_difference": 0.04, "mean_absolute_difference_as_percent_of_the_mean_size": 0.0, "mean_absolute_difference_in_changes_between_members_as_percent_of_their_mean_size": 12.5}, "PBEsol against r²SCAN": {"on_each_member's_sign": {"agree": 2, "disagree": 0}, "on_each_pair's_order": {"agree": 1, "disagree": 0}, "mean_difference": 0.07, "mean_absolute_difference_as_percent_of_the_mean_size": 0.0, "mean_absolute_difference_in_changes_between_members_as_percent_of_their_mean_size": 12.5}}}, {"quantity": "shift from the substrate's own line, of a surface atom that the species has changed, in eV", "methods_and_checks": ["Plane-wave PAW DFT in VASP 6.6.1, as the difference of total energies with and without a core hole, corrected on a surface for the hole's periodic images. Each functional takes the same structure, which r²SCAN+rVV10 in our DFT code relaxed, mostly from a learned potential's proposal. Each element's binding energies are tied to one measured line, so the functionals' agreement on their size shows little, and it's their changes between members that test them. The runs have a frozen core, and on our test molecules r²SCAN's 2p shifts of Al, Si, P and S were on average 6 to 7% larger than all-electron PySCF's, by up to 0.6 eV, and some metals' were off by as large a share or more. A small shift whose initial- and final-state parts nearly cancel can be off by a larger one. A member with unlike atoms of an element gives the sort that its note names. Unless the quantity names an element, that atom can be of another element from one member to the next, as the one that binds comes first. Outside metals each face has its own zero, its vacuum level, so a change of binding energy between faces includes that of their potentials, and spectra wouldn't show it as it stands. Members can differ in their site and coverage, and their own records have the known errors."], "members": [{"member": "MoCl₅", "note": "4f7/2 of surface W bonded to 10 W, and to Cl of the species; its sort is unchecked against measurements", "r²SCAN": -0.21, "RPBE": -0.2, "PBEsol": -0.18}, {"member": "MoO₂Cl₂", "note": "4f7/2 of surface W bonded to 10 W, and to O of the species; its sort is unchecked against measurements", "r²SCAN": 0.03, "RPBE": 0.02, "PBEsol": 0.03}], "agreement": {"margin": 0.1, "all methods": {"on_each_member's_sign": {"agree": 1, "disagree": 0, "too_close_to_tell": 1}, "on_each_pair's_order": {"agree": 1, "disagree": 0}}, "RPBE against r²SCAN": {"on_each_member's_sign": {"agree": 1, "disagree": 0, "too_close_to_tell": 1}, "on_each_pair's_order": {"agree": 1, "disagree": 0}, "mean_difference": 0.0, "mean_absolute_difference_as_percent_of_the_mean_size": 8.3, "mean_absolute_difference_in_changes_between_members_as_percent_of_their_mean_size": 8.3}, "PBEsol against r²SCAN": {"on_each_member's_sign": {"agree": 1, "disagree": 0, "too_close_to_tell": 1}, "on_each_pair's_order": {"agree": 1, "disagree": 0}, "mean_difference": 0.015, "mean_absolute_difference_as_percent_of_the_mean_size": 12.5, "mean_absolute_difference_in_changes_between_members_as_percent_of_their_mean_size": 12.5}}}]}